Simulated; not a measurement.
{"formula": "In2Ti3S6", "space_group": "P-1", "property": "electric field gradients and quadrupole couplings", "method": {"name": "r²SCAN", "program": "dft", "known_error": "In our tests on 74 crystals, none a known magnet or with a U, 83 quadrupole couplings lay typically 10% from the measured ones, but small ones can be far off, and in four salts with nearly degenerate d orbitals Fe's Mössbauer splittings were mostly 1.6 to 3 times too large."}, "notes": ["The gradients are for atoms at rest. Vzz is the tensor's principal value of largest size. A coupling is the size of eQVzz/h, for the isotope's tabulated quadrupole moment Q (Stone, IAEA, INDC(NDS)-0833, 2021). A site's number counts its element's sites in the structure's order.", "Spin–orbit coupling is left out, which can move the gradients at and beside In. In our tests it moved some heavy elements' by next to nothing, and Bi's in Bi₂Se₃ by over half.", "The gradients are those of the magnetic state, whose order, uneven filling of the orbitals or slight distortion can give a site a gradient or an asymmetry that the structure's symmetry forbids. Where it makes a site's atoms differ, the largest is given. An NQR line leaves out the hyperfine field of that order, which would split it.", "The remaining notes are on the crystal's structure and ground state.", "Without a U, r²SCAN can turn an insulating sulfide or selenide with moments into a metal, as r²SCAN did GaV₄S₈ in our tests, though most such metals had no gap in HSE06 either."], "caution": "Some of these results are doubtful; see the notes after them.", "structure": {"cell": {"a": 5.99, "b": 5.999, "c": 8.3, "alpha": 75.99, "beta": 83.37, "gamma": 60.05}, "sites": [["In", "2i", 0.3234, 0.8552, 0.4244], ["Ti", "1a", 0, 0, 0], ["Ti", "2i", 0.345, 0.3115, 0.9999], ["S", "2i", 0.0028, 0.2737, 0.1747], ["S", "2i", 0.3276, 0.0625, 0.8164], ["S", "2i", 0.3358, 0.6072, 0.1748]], "relaxed_in": "r²SCAN", "starting_structure": "a calculated one from the Alexandria database"}, "values": {"sites": {"In": {"Vzz_1e21_V_per_m2": -6.36, "asymmetry": 0.45, "Vzz_axis": "at 41° to its shortest bond (to S)", "isotope": "115In", "quadrupole_coupling_size_MHz": 119, "highest_NQR_line_MHz": 19.5}, "Ti1": {"Vzz_1e21_V_per_m2": -2.11, "asymmetry": 0.93, "isotope": "49Ti", "quadrupole_coupling_size_MHz": 12.6, "highest_NQR_line_MHz": 2.45}, "Ti2": {"Vzz_1e21_V_per_m2": -2.12, "asymmetry": 0.09, "isotope": "49Ti", "quadrupole_coupling_size_MHz": 12.6, "highest_NQR_line_MHz": 2.71}, "S1": {"Vzz_1e21_V_per_m2": 3.17, "asymmetry": 0.19, "isotope": "33S", "quadrupole_coupling_size_MHz": 5.33, "highest_NQR_line_MHz": 2.68}, "S2": {"Vzz_1e21_V_per_m2": 3.1, "asymmetry": 0.21, "isotope": "33S", "quadrupole_coupling_size_MHz": 5.2, "highest_NQR_line_MHz": 2.62}, "S3": {"Vzz_1e21_V_per_m2": 3.21, "asymmetry": 0.15, "isotope": "33S", "quadrupole_coupling_size_MHz": 5.39, "highest_NQR_line_MHz": 2.71}}}, "ground_state": {"method": "r²SCAN", "program": "dft", "energy_above_hull_meV_per_atom": 58, "magnetic_order": "antiferromagnetic"}, "notes_on_the_results": {"notes": ["By Löwdin's projections, In's p orbital along the axis of Vzz holds 0.41 electrons, and the two across it 0.33 each on average. These counts move charge from anions to cations, so they compare only between sites with like neighbours, and to about 0.03 electron. In our tests an imbalance of under 0.2 electron followed the gradient poorly.", "At Ti1, Ti2, S1, S2 and S3, a coarser mesh of k-points may change the gradient by up to a quarter, or by 0.04 × 10²¹ V/m² where it is small.", "Where the asymmetry is near 1, Vzz's sign and axis say little.", "The remaining notes are on the crystal's structure and ground state.", "The crystal's relaxation began in space group C2/m with 11 atoms in the primitive cell, and didn't keep that symmetry.", "DFT often gives a metal weak moments that the real one lacks, so this one's may not be real."]}, "run_times": {"this_property": ["r²SCAN single point with electric field gradients, 2 runs (22 atoms, spin-polarised): 2.5 min (200 k-points) and 4.3 min (378 k-points) on 16 vCPUs (AMD EPYC).", "r²SCAN single point (22 atoms, 240 k-points, spin-polarised): 4.0 min on 16 vCPUs (AMD EPYC).", "Together these used 2.9 vCPU-hours."]}}